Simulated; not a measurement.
{"formula": "Mn3Ir", "space_group": "P4/mmm", "property": "relaxed structure and formation energy", "method": {"name": "r²SCAN", "program": "dft", "known_error": "On magnetic metals in our tests, it missed measured formation enthalpies by 0.08 eV per atom and volumes by 2% on average. Its competing phases and elements may have used any of our builds. Put on one zero, their energies agreed within 0.13 meV per atom in nine of ten, but about one magnetic run in fifty ended in another state."}, "notes": ["A learned potential took the relaxation's first steps, and DFT finished it. No distortion of lower symmetry was looked for, except any that an order of spins or orbitals brings, so the crystal may be unstable against one.", "The values with spin–orbit coupling rest on a further run, with no atom moved and the spins started along c. All the others leave it out.", "In our tests the cohesive energies of 22 transition metals missed by 0.4 eV per atom on average, and a compound carries its elements' errors in proportion.", "The states at the Fermi level are averaged over about 0.1 eV.", "A label such as Mn1 counts that element's sites, in the structure's order.", "The formation energy is relative to antiferromagnetic δ-Mn (lower in r²SCAN than its usual form) and fcc Ir.", "r²SCAN can give a metal moments that are too large, or that the real one lacks, and can choose the wrong order.", "r²SCAN's large moments on Mn made several metals' volumes over 5% too large in our tests."], "caution": "Some of these results are doubtful; see the notes after them.", "structure": {"cell": {"a": 3.859, "c": 3.732}, "sites": [["Mn", "1a", 0, 0, 0], ["Mn", "2e", 0, 0.5, 0.5], ["Ir", "1c", 0.5, 0.5, 0]], "relaxed_in": "r²SCAN", "before_relaxation": {"source": "a calculated one from the Alexandria database", "space_group": "Cmmm", "cell": {"a": 5.213, "b": 7.267, "c": 2.648}, "sites": [["Mn", "2a", 0, 0, 0], ["Mn", "4f", 0.25, 0.25, 0.5], ["Ir", "2b", 0.5, 0, 0]]}}, "values": {"formation_energy_eV_per_atom": -0.363, "energy_above_hull_meV_per_atom": 0, "cohesive_energy_eV_per_atom": 4.57, "band_gap_eV": 0.0, "states_at_fermi_level_per_eV_per_atom": 0.37, "unenhanced_sommerfeld_coefficient_mJ_per_K2_per_mol_of_atoms": 0.88, "density_g_per_cm3": 10.67, "volume_Å3_per_atom": 13.89, "magnetic_order": "ferrimagnetic", "kind_of_order_is_decided_in_this_method": true, "net_moment_μB_per_formula_unit": 3.7, "formation_energy_with_spin_orbit_eV_per_atom": -0.359, "band_gap_with_spin_orbit_eV": 0.0, "states_at_fermi_level_with_spin_orbit_per_eV_per_atom": 0.38, "dimensions_of_bonding": 3, "is_polar": false, "nearest_neighbours_Å": {"Mn–Ir": 2.68, "Mn–Mn": 2.68}, "neighbours": {"Mn1": "8 Mn at 2.68 Å and 4 Ir at 2.73 Å [cuboctahedron]", "Mn2": "8 Mn (4 at 2.68 and 4 at 2.73 Å) and 4 Ir at 2.68 Å [cuboctahedron]", "Ir": "12 Mn (8 at 2.68 and 4 at 2.73 Å) [cuboctahedron]"}, "shortest_distances_of_other_pairs_Å": {"Ir–Ir": 3.73}, "lowest_mixture_of_other_formulas": [{"formula": "Mn5Ir", "space_group": "Cmmm", "share_of_atoms": 0.5, "formation_energy_eV_per_atom": -0.23, "structure_is_from": "Alexandria"}, {"formula": "Mn2Ir", "space_group": "Cmmm", "share_of_atoms": 0.5, "formation_energy_eV_per_atom": -0.42, "structure_is_from": "our own calculations"}], "energy_above_that_mixture_meV_per_atom": -38}, "measured": ["Measured on IrMn3 (L12 (AuCu3 type), Pm-3m): band gap 0 eV (metallic, no gap).", "Measured on IrMn3 (L12 (AuCu3 type), Pm-3m): density 11070 kg/m³.", "Measured on IrMn3 (L12 (AuCu3 type), Pm-3m): density 11070 kg/m³, or 11.07 g/cm³."], "notes_on_the_results": {"notes": ["The hull is built from a list of measured and predicted phases of these elements, in the same method. Most of those were relaxed by a learned potential and then loosely by DFT, which in a few left the potential's cell as it was. Where a further search of such a phase's structure and magnetic order ended lower and lowers the hull, that result counts.", "The crystal's relaxation moved far from the starting structure.", "The crystal's relaxation began in space group Cmmm with 4 atoms in the primitive cell, and ended within 0.03 Å of the higher symmetry of space group P4/mmm.", "Another structure of this formula, one built by analogy with a form of Re₃Ir, in space group Pm-3m, is level with the crystal, and has nearly the same volume.", "A non-collinear magnetic order, of which none was calculated, is likely to be lower."]}, "run_times": {"relaxation_and_ground_state": ["The learned potential PET-OMat, first guess at the structure, which DFT may not use (4 atoms): 10 s on 4 vCPUs (AMD EPYC).", "r²SCAN single point, 19 runs (spin-polarised): from 7 s (4 atoms, 768 k-points, light settings) to 25 s (8 atoms, 400 k-points, light settings) on 4 vCPUs (AMD EPYC), summing to 3.9 min.", "r²SCAN single point, 6 runs (8 atoms, spin-polarised, light settings): from 8 s (432 k-points) to 17 s (448 k-points) on 16 vCPUs, summing to 66 s.", "r²SCAN relaxation, 10 runs (spin-polarised): from 10 s (4 atoms, 686 k-points, 9 steps) to 26 s (4 atoms, 3,564 k-points, 6 steps) on 16 vCPUs (AMD EPYC), summing to 2.9 min.", "r²SCAN relaxation, 4 runs (4 atoms, spin-polarised): from 12 s (640 k-points, 4 steps) to 33 s (640 k-points, 10 steps) on 4 vCPUs (AMD EPYC), summing to 89 s.", "r²SCAN single point (4 atoms, 800 k-points, spin-polarised, light settings): 23 s on 4 vCPUs (AMD EPYC).", "r²SCAN single point with band energies (4 atoms, 3,718 k-points, bands at 322 k-points, spin-polarised): 11 s on 16 vCPUs (AMD EPYC).", "r²SCAN single point with density of states (4 atoms, 2,662 k-points, spin-polarised): 33 s on 4 vCPUs (AMD EPYC).", "r²SCAN+SOC single point with density of states (4 atoms, 2,662 k-points): 66 s on 16 vCPUs (AMD EPYC).", "Together these used 1.8 vCPU-hours."]}}